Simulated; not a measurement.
{"formula": "Ba2PbB6O12", "space_group": "R-3c", "property": "electric field gradients and quadrupole couplings", "method": {"name": "r²SCAN", "program": "dft", "known_error": "In our tests on 74 crystals, 83 quadrupole couplings of various elements lay typically 10% from the measured ones, and within 25% four times in five, though small ones can be far off."}, "notes": ["The gradients are for atoms at rest. Vzz is the tensor's principal value of largest size. A coupling is the size of eQVzz/h, for the isotope's tabulated quadrupole moment Q (Stone, IAEA, INDC(NDS)-0833, 2021). A site's number counts its element's sites in the structure's order.", "Spin–orbit coupling is left out, which can move the gradients at and beside Pb. In our tests it moved some heavy elements' by next to nothing, and Bi's in Bi₂Se₃ by over half.", "We haven't compared a gradient at Pb with measurement, so the known error doesn't cover it.", "The remaining notes are on the crystal's structure and ground state.", "The gap in r²SCAN is typically 20 to 30% too narrow, by our tests.", "With spin–orbit coupling a gap in r²SCAN is usually too narrow, so it needn't be nearer the real one than the gap without."], "values": {"sites": {"Ba": {"Vzz_1e21_V_per_m2": 10.3, "asymmetry": 0.0, "isotope": "137Ba", "quadrupole_coupling_size_MHz": 58.8, "highest_NQR_line_MHz": 29.4}, "Pb": {"Vzz_1e21_V_per_m2": -15.8, "asymmetry": 0.0}, "B": {"Vzz_1e21_V_per_m2": 2.56, "asymmetry": 0.62, "Vzz_axis": "at 90° to its shortest bond (to O)", "isotope": "11B", "quadrupole_coupling_size_MHz": 2.51, "highest_NQR_line_MHz": 1.33}, "O1": {"Vzz_1e21_V_per_m2": -6.21, "asymmetry": 0.21, "isotope": "17O", "quadrupole_coupling_size_MHz": 3.84, "highest_NQR_line_MHz": 1.14}, "O2": {"Vzz_1e21_V_per_m2": 7.7, "asymmetry": 0.51, "isotope": "17O", "quadrupole_coupling_size_MHz": 4.76, "highest_NQR_line_MHz": 1.37}}}, "structure": {"cell": {"a": 7.225, "c": 37.337}, "sites": [["Ba", "12c", 0, 0, 0.1484], ["Pb", "6a", 0, 0, 0.25], ["B", "36f", 0.0389, 0.2134, 0.4599], ["O", "36f", 0.0067, 0.2638, 0.7961], ["O", "36f", 0.0372, 0.2069, 0.5413]], "relaxed_in": "r²SCAN", "starting_structure": "a calculated one from the Materials Project"}, "ground_state": {"method": "r²SCAN", "program": "dft", "energy_above_hull_meV_per_atom": 9, "magnetic_order": "none"}, "notes_on_the_results": {"notes": ["By Löwdin's projections, B's p orbital along the axis of Vzz holds 0.53 electrons, and the two across it 0.63 each on average. These counts move charge from anions to cations, so they compare only between sites with like neighbours, and to about 0.03 electron. In our tests an imbalance of under 0.2 electron followed the gradient poorly."]}, "run_times": {"this_property": ["r²SCAN single point with electric field gradients (42 atoms, 75 k-points): 11 s on 16 vCPUs (AMD EPYC).", "r²SCAN single point (42 atoms, 75 k-points): 19 s on 16 vCPUs (AMD EPYC).", "Together these used 8.0 vCPU-minutes."]}}